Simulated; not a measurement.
{"material": "I4/mcm Hf₂Si(101) on P6/mmm YCu₅(10-10)", "family": "joints between two conductors", "design": {"substrate": "YCu5", "film": "Hf2Si", "fit": 1}, "method": "One abrupt interface between two stoichiometric slabs in vacuum, at 0 K, with the film strained to the substrate. Indices are on the axes of each space group's standard setting. Each crystal was relaxed beforehand in r²SCAN+rVV10 in VASP. The learned potential PET-MAD ranked its faces and endings, and with D3 chose the arrangement, and but for magnetic metals and some other magnets set the film's thinning and inner displacements and each slab's far face, which DFT holds as they are. r²SCAN+rVV10 in our DFT code (PAW, 480 eV, dipole correction) relaxed up to 6 Å on each side of the interface, and the same atoms of each slab alone, for up to three pairs of endings. The values are those of the pair with the highest work of separation less the cost of its two cuts, which is the potential's less what the bare slabs gain in DFT.", "check_against_measurements": {"summary": "The works were compared with published values for 30 pairs. The 6 pairs of solid elements, whose values rest on estimated surface energies, were 0.27 J/m² off (root mean square), but the 24 of a metal on a carbide, nitride or boride, mostly measured as liquid drops and then raised by 28% (the median by which the solid metals' calculated surface energies exceed their liquids' measured surface tensions), were 1.3 J/m² too high on average, and their differences hardly beat predicting none (1.15 against 1.26 J/m²). The work functions of 41 faces, nearly all of elements, were 0.31 eV off, and 0.11 eV too low on average. Works between other compounds, and the distance, are unchecked. About a fifth of the library was added after this comparison: most of its magnets, ordered alloys and semimetals, every crystal of over 24 atoms, and those with Pr, Nd or a noble gas.", "properties": {"work of separation": {"bar": "missed, with an error in a change of 1.18 J/m², against a bar of 0.45 and 1.44 for predicting no change", "least_change_taken_as_resolved": "1.45 J/m²"}, "contact potential": {"bar": "missed, with an error in a change of 0.41 eV, against a bar of 0.30 and 0.82 for predicting no change", "least_change_taken_as_resolved": "0.45 eV"}}}, "warnings": ["Nothing tests how far the two crystals would react in time, or whether this interface could be grown. Other faces, endings or oxygen contents can give very different values."], "substrate": {"formula": "YCu5", "space_group": "P6/mmm", "lattice_lengths_A": [4.995, 4.995, 4.01], "face": "(10-10)", "cells_in_the_ending": 1, "outer_planes_before_relaxing": "Cu, Cu₂ at 0.7 Å, Cu at 1.4 Å, YCu at 2.9 Å", "on_the_relaxed_bare_face": "each element's outermost atom lies at a depth of 0.0 Å for Cu and 2.7 Å for Y", "bare_work_function_eV": 4.37}, "film": {"formula": "Hf2Si", "space_group": "I4/mcm", "lattice_lengths_A": [6.538, 6.538, 5.157], "face": "(101)", "cells_in_the_ending": 1, "outer_planes_before_relaxing": "Hf, Si at 0.4 Å, Hf at 0.8 Å, Hf at 2.0 Å", "on_the_relaxed_bare_face": "each element's outermost atom lies at a depth of 0.0 Å for Hf and 0.1 Å for Si", "note": "The lattice lengths are the unstrained crystal's, and the bare levels the strained film's.", "bare_work_function_eV": 3.54}, "fit": "3 cells of Hf₂Si(101) on 4 of YCu₅(10-10), with [010] along [1-213], in 80.1 Å² and 126 atoms; the film is strained by +1.1% and −3.0% in the plane and +0.8% along its normal", "values": {"work_of_separation_J_per_m2": 3.32, "shortest_distance_across_A": 2.31, "contact_potential_eV": -0.84}, "standard_errors": {}, "definitions": {"work_of_separation_J_per_m2": "The energy to part the interface into two relaxed slabs, with the film still strained.", "shortest_distance_across_A": "The shortest distance between an atom of the substrate and one of the film.", "contact_potential_eV": "The film's work function less the substrate's, on the bare faces that join."}, "search": ["the learned potential PET-MAD, with D3's dispersion, relaxed 32 placings of 2 pairs of endings, and has a work of separation of 3.60 J/m² for this one", "YCu₅ ends, before relaxing and in one cell of its face, in Cu, Cu₂ at 0.7 Å, Cu at 1.4 Å, YCu at 2.9 Å", "Hf₂Si ends, before relaxing and in one cell of its face, in Hf, Si at 0.4 Å, Hf at 0.8 Å, Hf at 2.0 Å"], "other_endings": ["in the same DFT with YCu₅ ending in YCu, Cu at 1.4 Å, Cu₂ at 2.2 Å, Cu at 2.9 Å, which ranks 0.51 J/m² behind: contact potential +0.12 eV and work of separation 2.81 J/m², with a bare work function of 3.41 eV for YCu₅ and Si–Cu nearest across (its joined cell's furthest atom, of Cu, moved 0.43 Å)"], "bonding": "shortest distance across 2.31 Å (Si–Cu, the film's atom first); contacts within 1.17 times their covalent radii and 0.7 Å of both atoms' shortest: Si–Cu 10.0 per nm² at 2.31–2.75 Å, Hf–Cu 31.2 per nm² at 2.48–3.07 Å", "structure": {"cell_A": [[4.01, 4.995, 0.0], [-8.02, 9.99, 0.0], [0.0, 0.0, 38.4]], "symbols": "Y Cu Cu Cu Cu Cu Y Cu Cu Cu Cu Cu Y Cu Cu Cu Cu Cu Y Cu Cu Cu Cu Cu Y Cu Cu Cu Cu Cu Y Cu Cu Cu Cu Cu Y Cu Cu Cu Cu Cu Y Cu Cu Cu Cu Cu Y Cu Cu Cu Cu Cu Y Cu Cu Cu Cu Cu Y Cu Cu Cu Cu Cu Y Cu Cu Cu Cu Cu Hf Si Hf Hf Si Hf Hf Si Hf Hf Si Hf Hf Si Hf Hf Si Hf Hf Si Hf Hf Si Hf Hf Si Hf Hf Si Hf Hf Si Hf Hf Si Hf Hf Si Hf Hf Si Hf Hf Si Hf Hf Si Hf Hf Si Hf Hf Si Hf", "substrate_atoms": 72, "positions_from_the_learned_potential_A": [[-4.01, 7.49, 7.55], [-2.01, 4.99, 7.53], [-0.0, 9.99, 8.92], [-2.01, 6.25, 9.62], [-2.01, 8.73, 9.62], [-4.01, 7.49, 10.35], [-4.01, 5.0, 11.78], [-2.01, 7.49, 11.78], [-4.01, 7.49, 13.19], [-2.01, 8.74, 13.91], [-2.01, 6.24, 13.91], [-4.01, 10.05, 14.67], [-4.07, 7.51, 16.02], [-1.96, 5.0, 15.97], [-3.97, 5.12, 17.67], [-1.91, 6.45, 17.81], [-2.02, 8.86, 18.1], [-3.78, 7.47, 18.81], [-4.01, 12.49, 7.55], [-2.01, 9.99, 7.53], [-4.01, 9.99, 8.92], [-2.01, 11.24, 9.62], [-6.02, 8.73, 9.62], [-4.01, 12.49, 10.35], [-4.01, 9.99, 11.78], [-2.01, 12.49, 11.78], [-4.01, 12.49, 13.19], [-6.02, 8.74, 13.91], [-2.01, 11.24, 13.91], [3.99, 4.99, 14.66], [-4.06, 12.54, 16.26], [-1.95, 10.05, 16.03], [-4.01, 10.0, 17.38], [-2.02, 11.29, 18.23], [-5.88, 8.7, 18.23], [-3.87, 12.67, 19.33], [-0.0, 2.5, 7.55], [-6.02, 9.99, 7.53], [4.01, 4.99, 8.92], [-6.02, 11.24, 9.62], [2.0, 3.74, 9.62], [-0.0, 2.5, 10.35], [0.0, 0.0, 11.78], [2.0, 2.5, 11.78], [0.0, 2.5, 13.19], [2.01, 3.75, 13.91], [-6.02, 11.24, 13.91], [0.02, 4.97, 14.58], [0.06, 2.5, 16.16], [-6.06, 10.0, 16.08], [-4.02, 14.97, 17.65], [-6.0, 11.15, 18.36], [1.95, 3.59, 18.29], [-0.34, 2.55, 19.19], [-0.0, 7.49, 7.55], [2.0, 4.99, 7.53], [-0.0, 4.99, 8.92], [2.0, 6.25, 9.62], [-2.01, 3.74, 9.62], [-0.0, 7.49, 10.35], [0.0, 5.0, 11.78], [2.0, 7.49, 11.78], [0.0, 7.49, 13.19], [-2.01, 3.75, 13.91], [2.01, 6.24, 13.91], [-4.0, 5.02, 14.59], [0.01, 7.5, 15.92], [1.95, 4.89, 16.1], [-0.04, 4.98, 17.92], [1.93, 6.27, 18.06], [-2.04, 3.62, 17.84], [-0.05, 7.72, 18.63], [-3.42, 8.52, 30.87], [0.56, 4.18, 30.75], [-0.77, 6.49, 30.17], [-3.36, 5.93, 29.01], [-4.8, 8.24, 28.56], [-0.81, 3.99, 28.25], [-0.84, 6.53, 26.91], [-3.52, 7.27, 26.56], [-3.62, 4.58, 26.15], [-0.81, 4.02, 24.91], [-2.25, 6.31, 24.47], [-4.93, 7.04, 24.14], [-3.64, 4.6, 22.77], [-0.97, 5.36, 22.47], [-2.44, 7.62, 22.02], [-5.12, 7.05, 20.85], [0.41, 4.42, 20.36], [-2.32, 5.08, 20.04], [-4.75, 13.51, 30.87], [-0.77, 9.18, 30.75], [-2.11, 11.48, 30.17], [-4.7, 10.92, 29.01], [1.88, 3.24, 28.56], [-2.15, 8.98, 28.25], [-2.18, 11.53, 26.91], [-4.86, 12.27, 26.56], [-4.96, 9.57, 26.15], [-2.15, 9.0, 24.9], [-3.58, 11.29, 24.52], [-6.26, 12.06, 24.17], [-4.98, 9.57, 22.84], [-2.34, 10.3, 22.48], [-3.76, 12.66, 22.17], [-6.24, 12.11, 20.87], [-1.01, 9.35, 20.34], [-3.74, 10.03, 20.08], [-2.08, 3.52, 30.87], [-6.12, 9.18, 30.75], [0.57, 1.49, 30.17], [1.98, 5.93, 29.01], [0.54, 8.24, 28.56], [-3.48, 13.98, 28.25], [0.49, 1.54, 26.91], [1.83, 7.27, 26.56], [1.72, 4.58, 26.15], [-3.48, 14.0, 24.92], [-0.9, 1.32, 24.52], [0.43, 7.06, 24.15], [1.72, 4.62, 22.84], [-7.62, 10.36, 22.52], [-1.01, 2.68, 22.11], [0.47, 7.06, 20.95], [-6.38, 9.42, 20.46], [3.06, 5.13, 20.19]], "relaxed_positions_A": [[-4.01, 7.49, 7.55], [-2.01, 4.99, 7.53], [-0.0, 9.99, 8.92], [-2.01, 6.25, 9.62], [-2.01, 8.73, 9.62], [-4.01, 7.49, 10.35], [-4.01, 5.0, 11.78], [-2.01, 7.49, 11.78], [-4.01, 7.49, 13.19], [-2.01, 8.74, 13.91], [-2.01, 6.24, 13.91], [-4.02, 10.04, 14.67], [-4.07, 7.55, 16.05], [-1.95, 4.98, 15.96], [-3.97, 5.12, 17.61], [-1.89, 6.44, 17.77], [-2.03, 8.87, 18.14], [-3.71, 7.42, 18.88], [-4.01, 12.49, 7.55], [-2.01, 9.99, 7.53], [-4.01, 9.99, 8.92], [-2.01, 11.24, 9.62], [-6.02, 8.73, 9.62], [-4.01, 12.49, 10.35], [-4.01, 9.99, 11.78], [-2.01, 12.49, 11.78], [-4.01, 12.49, 13.19], [-6.02, 8.74, 13.91], [-2.01, 11.24, 13.91], [3.99, 5.0, 14.67], [-4.02, 12.52, 16.21], [-1.97, 10.06, 16.05], [-4.01, 10.03, 17.41], [-2.0, 11.28, 18.28], [-5.86, 8.67, 18.28], [-3.88, 12.66, 19.38], [-0.0, 2.5, 7.55], [-6.02, 9.99, 7.53], [4.01, 4.99, 8.92], [-6.02, 11.24, 9.62], [2.0, 3.74, 9.62], [-0.0, 2.5, 10.35], [0.0, 0.0, 11.78], [2.0, 2.5, 11.78], [0.0, 2.5, 13.19], [2.01, 3.75, 13.91], [-6.02, 11.24, 13.91], [0.02, 4.96, 14.57], [0.05, 2.5, 16.15], [-6.06, 9.99, 16.11], [-4.04, 14.95, 17.63], [-6.04, 11.13, 18.4], [1.96, 3.56, 18.32], [-0.38, 2.59, 19.25], [-0.0, 7.49, 7.55], [2.0, 4.99, 7.53], [-0.0, 4.99, 8.92], [2.0, 6.25, 9.62], [-2.01, 3.74, 9.62], [-0.0, 7.49, 10.35], [0.0, 5.0, 11.78], [2.0, 7.49, 11.78], [0.0, 7.49, 13.19], [-2.01, 3.75, 13.91], [2.01, 6.24, 13.91], [-4.01, 5.02, 14.61], [0.04, 7.48, 15.93], [1.94, 4.9, 16.12], [-0.01, 5.02, 18.11], [1.95, 6.33, 18.06], [-2.02, 3.68, 17.88], [-0.06, 7.75, 18.64], [-3.43, 8.51, 30.91], [0.55, 4.17, 30.8], [-0.79, 6.48, 30.21], [-3.38, 5.92, 29.05], [-4.82, 8.23, 28.6], [-0.83, 3.98, 28.29], [-0.86, 6.52, 26.95], [-3.53, 7.27, 26.6], [-3.64, 4.57, 26.19], [-0.83, 4.0, 24.94], [-2.26, 6.3, 24.51], [-4.94, 7.02, 24.19], [-3.63, 4.59, 22.8], [-0.97, 5.36, 22.49], [-2.44, 7.62, 22.06], [-5.13, 7.04, 20.89], [0.41, 4.4, 20.44], [-2.35, 5.17, 20.07], [-4.77, 13.5, 30.91], [-0.79, 9.17, 30.8], [-2.12, 11.48, 30.21], [-4.72, 10.91, 29.05], [1.86, 3.24, 28.6], [-2.16, 8.98, 28.29], [-2.19, 11.52, 26.95], [-4.87, 12.26, 26.6], [-4.98, 9.57, 26.19], [-2.17, 8.98, 24.93], [-3.59, 11.28, 24.56], [-6.26, 12.04, 24.21], [-4.98, 9.56, 22.89], [-2.34, 10.29, 22.52], [-3.75, 12.64, 22.19], [-6.25, 12.08, 20.91], [-1.02, 9.34, 20.36], [-3.75, 10.03, 20.12], [-2.1, 3.51, 30.91], [-6.14, 9.17, 30.8], [0.55, 1.49, 30.21], [1.97, 5.92, 29.05], [0.53, 8.23, 28.6], [-3.5, 13.97, 28.29], [0.48, 1.53, 26.95], [1.81, 7.27, 26.6], [1.71, 4.57, 26.19], [-3.5, 13.98, 24.96], [-0.91, 1.31, 24.56], [0.42, 7.05, 24.19], [1.73, 4.61, 22.88], [-7.64, 10.35, 22.56], [-1.02, 2.67, 22.17], [0.48, 7.04, 20.97], [-6.38, 9.4, 20.48], [3.07, 5.14, 20.2]], "largest_force_eV_per_A": 0.053}, "run_times": ["structure search with the learned potential PET-MAD and D3 (126 atoms): 265 s on 16 vCPUs (AMD EPYC).", "r²SCAN+rVV10 relaxation of a slab in our DFT code, 5 runs (54 to 126 atoms): 163 to 1,004 s each on 16 vCPUs (AMD EPYC, Intel Xeon).", "r²SCAN+rVV10 single point of a slab in our DFT code, 2 runs (126 atoms): 443 to 505 s each on 60 vCPUs (AMD EPYC, Intel Xeon).", "r²SCAN+rVV10 single point of a slab in our DFT code, 3 runs (54 to 72 atoms): 160 to 348 s each on 16 vCPUs (AMD EPYC, Intel Xeon)."]}